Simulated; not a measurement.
{"formula": "MgZr6In", "space_group": "P4/mmm", "property": "relaxed structure and formation energy", "method": {"name": "r²SCAN", "program": "dft", "known_error": "On alloys and other crystals with few anions or none in our tests, it missed measured formation enthalpies by 0.05 eV per atom and volumes by 1.5% on average. Its competing phases and elements may have used one too. Put on one zero, their energies agreed within 0.13 meV per atom in nine of ten, but about one magnetic run in fifty ended in another state."}, "notes": ["A learned potential took the relaxation's first steps, and DFT finished it. No distortion of lower symmetry was looked for, except any that an order of spins or orbitals brings, so the crystal may be unstable against one.", "The hull is built from a list of measured and predicted phases of these elements, in the same method. Most of those were relaxed by a learned potential and then loosely by DFT, which in a few left the potential's cell as it was.", "In our tests the cohesive energies of 22 transition metals missed by 0.4 eV per atom on average, and a compound carries its elements' errors in proportion.", "The states at the Fermi level are averaged over about 0.1 eV.", "A label such as Zr1 counts that element's sites, in the structure's order.", "The formation energy is relative to hcp Mg, ω-Zr (lower in r²SCAN than its usual form) and tetragonal In.", "Our list of phases has no other structure of this formula, so none was compared."], "structure": {"cell": {"a": 4.472, "c": 8.955}, "sites": [["Mg", "1a", 0, 0, 0], ["Zr", "1c", 0.5, 0.5, 0], ["Zr", "1d", 0.5, 0.5, 0.5], ["Zr", "4i", 0, 0.5, 0.251], ["In", "1b", 0, 0, 0.5]], "relaxed_in": "r²SCAN", "before_relaxation": {"source": "a calculated one from the Alexandria database", "space_group": "P4/mmm", "cell": {"a": 4.479, "c": 8.955}, "sites": [["Mg", "1a", 0, 0, 0], ["Zr", "1c", 0.5, 0.5, 0], ["Zr", "1d", 0.5, 0.5, 0.5], ["Zr", "4i", 0, 0.5, 0.2503], ["In", "1b", 0, 0, 0.5]]}}, "values": {"formation_energy_eV_per_atom": -0.131, "energy_above_hull_meV_per_atom": 24, "cohesive_energy_eV_per_atom": 4.91, "band_gap_eV": 0.0, "states_at_fermi_level_per_eV_per_atom": 0.92, "unenhanced_sommerfeld_coefficient_mJ_per_K2_per_mol_of_atoms": 2.16, "density_g_per_cm3": 6.37, "volume_Å3_per_atom": 22.38, "magnetic_order": "none", "dimensions_of_bonding": 3, "is_polar": false, "nearest_neighbours_Å": {"Mg–Zr": 3.16, "Zr–In": 3.16, "Zr–Zr": 3.16}, "neighbours": {"Mg": "12 Zr (4 at 3.16 and 8 at 3.17 Å) [cuboctahedron]", "Zr1": "4 Mg at 3.16 Å and 8 Zr at 3.17 Å [cuboctahedron]", "Zr2": "8 Zr at 3.16 Å and 4 In at 3.16 Å [cuboctahedron]", "Zr3": "8 Zr (6 at 3.16 and 2 at 3.17 Å), 2 In at 3.16 Å and 2 Mg at 3.17 Å [cuboctahedron]", "In": "12 Zr at 3.16 Å [cuboctahedron]"}, "lowest_mixture_of_other_formulas": [{"formula": "Zr3In", "space_group": "Pm-3m", "share_of_atoms": 0.5, "formation_energy_eV_per_atom": -0.298, "structure_is_from": "the Materials Project"}, {"formula": "MgZr", "space_group": "P4/nmm", "share_of_atoms": 0.25, "formation_energy_eV_per_atom": -0.023, "structure_is_from": "OQMD"}, {"formula": "Zr", "share_of_atoms": 0.25}], "energy_above_that_mixture_meV_per_atom": 24}, "notes_on_the_results": {"notes": ["The relaxed crystal is itself among the listed phases, one from Alexandria.", "No lower state came from starting with parallel or opposed spins."]}, "run_times": {"relaxation_and_ground_state": ["The learned potential PET-MAD, first guess at the structure, which DFT may not use (8 atoms): 9 s on 4 vCPUs (AMD EPYC).", "r²SCAN single point, 18 runs (8 atoms): from 8 s (192 k-points, light settings) to 27 s (192 k-points, spin-polarised, light settings) on 4 vCPUs (AMD EPYC), summing to 4.8 min.", "r²SCAN relaxation (8 atoms, 196 k-points, 5 steps): 15 s on 4 vCPUs (AMD EPYC).", "r²SCAN single point with band energies (8 atoms, 294 k-points, bands at 126 k-points): 30 s on 4 vCPUs (AMD EPYC).", "Together these used 23 vCPU-minutes."]}}